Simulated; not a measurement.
{"formula": "Ga7AlP8", "space_group": "F-43m", "property": "self-trapping of a carrier as a small polaron", "of": {"carrier": "hole"}, "method": {"name": "r²SCAN supercell at one k-point, searched from several distortions in PBEsol, with the carrier's self-interaction avoided by taking its energy from an orbital of the distorted, neutral cell and its forces from a run with a twentieth of it", "program": "VASP 6.6.1, with our DFT code for the permittivities", "known_error": "In 34 cases in oxides and halides, of which only three were free holes, it agreed with measurement on whether a carrier traps itself."}, "notes": ["A starting distortion around a single atom was calculated for P and Ga, and for no other element.", "Only a few of the crystal's bonds and sites were distorted, so a trap elsewhere isn't ruled out.", "The remaining notes are on the crystal's structure and ground state.", "The gap in r²SCAN is typically 20 to 30% too narrow, by our tests."], "structure": {"cell": {"a": 10.912}, "sites": [["Ga", "4a", 0, 0, 0], ["Ga", "24g", 0.0001, 0.25, 0.25], ["Al", "4b", 0.5, 0.5, 0.5], ["P", "16e", 0.375, 0.375, 0.375], ["P", "16e", 0.875, 0.875, 0.875]], "relaxed_in": "r²SCAN", "starting_structure": "an ordered model of a disordered alloy, made by putting other elements into a structure from the Materials Project or the Crystallography Open Database and relaxing it with the learned potential PET-OMat"}, "values": {"trapping_energy_eV": 0.0}, "ground_state": {"method": "r²SCAN", "program": "our DFT code", "energy_above_hull_meV_per_atom": 2, "magnetic_order": "none"}, "notes_on_the_results": {"notes": ["The supercell has 64 atoms, and its images lie 10.9 Å apart. In that cell, at one mean-value k-point, away from Γ, VASP relaxed four starting distortions with PBEsol, in which none bound the hole, and then the likeliest of them with r²SCAN. In r²SCAN, at that k-point, the undistorted cell's highest filled orbital is 71% on P and 28% on Ga, counting only what lies within spheres about the atoms.", "No self-trapped hole was found. From the likeliest starting structure it spread too far to count as localised in both functionals, even when the forces that it exerts on the atoms were artificially increased. So the trapping energy is given as 0. A large polaron, wider than the cell, isn't ruled out."]}, "run_times": {"this_property": ["Our DFT code, r²SCAN single point (16 atoms, 3×3×3 k-mesh): 6 s on 4 vCPUs (AMD EPYC).", "Our DFT code, r²SCAN DFPT Γ-point phonons, permittivity and Born charges with their ground state (16 atoms, 4×4×4 k-mesh, 4×4×4 k-mesh for the density and further k-points of its own for the field's response): 49 s on 16 vCPUs (AMD EPYC)."]}}